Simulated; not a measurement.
{"material": "amorphous Sc₀.₆Al₀.₄O₁.₅ on 4H-SiC", "family": "amorphous insulators on GaN and silicon carbide", "design": {"channel": "4H-SiC", "host": "Sc", "guest": "Al", "share": 0.4, "nitrogen": 0}, "what": "one cell of amorphous Sc₀.₆Al₀.₄O₁.₅", "formula": "Al18Sc28O69", "method": "Quenched from the melt with the learned potential PET-MAD, which also gave the vibrations, and relaxed with its cell in r²SCAN (our DFT code). The gap with vibrations is from one snapshot, so its difference from the gap at rest is noisy. A gap is at Γ. It passes over one filled level for every 20 anions, and up to as many empty ones that are spread over fewer than ten atoms. Our DFT code is version 0.2.0, and VASP is version 6.6.1, in our patched build r10. PET-MAD gives forces in two ways, as the gradient of its energy and by a quicker direct prediction, which needn't agree with it. This cell was quenched with the gradient, and the glasses in the method's own check against measurements with the direct forces. The optical permittivity is from r²SCAN in VASP.", "check_against_measurements": {"summary": "Barriers for holes were compared with 18 photoemission values from three groups, mostly of simple oxides on GaN. A change of insulator within one group's values was 0.63 eV off, against 1.03 eV for predicting no change, but among the metal oxides alone it was hardly better than predicting no change. Barriers for electrons failed the same check (1.6 eV off, no better than no change), and oxynitrides, the interface's own dipole and the other properties are unchecked.", "properties": {"barrier for holes": {"bar": "missed, with an error in a change of 0.63 eV, where 0.5 was allowed and predicting no change gives 1.03", "least_change_taken_as_resolved": "0.65 eV"}}, "failed": {"barrier for electrons": "an error in a change of 1.63 eV, against a bar of 0.50 and 1.60 for predicting no change"}}, "known_limit": "Against 12 measured cases on GaN and SiC, ten of this method's conduction edges were within about 0.8 eV, as often high as low. MgO's was about 3 eV too low, and that of an oxide of Al and Ti 1.5 eV too high. So a change in the barrier for electrons between insulators was no better than predicting none.", "caveats": ["By our own rule, a cell is partly crystallised if its cations' strongest Bragg peak is over half a perfect crystal's. Glassy ones have 0.15 to 0.4 of it, and some lie between.", "The hybrid's gaps of these glasses can miss those of real films by about 2 eV either way. Silica's is 9.9 eV against a measured 8.9 (Afanas'ev and Stesmans, 2000), and MgO's barriers on GaN are 2.3 eV for holes and 0.1 for electrons, against a measured 1.2 and 2.8 (Supardan and colleagues, 2019)."], "quench_ps": 14.1, "partly_crystallised": false, "density_g_cm3": 3.478, "optical_permittivity_zz": 3.665, "gap_ev": {"r2scan": 4.322, "hse06": 5.479, "dielectric_dependent_pbe0": 6.452, "dielectric_dependent_pbe0_with_vibrations": 6.216}, "cations": {"Al": {"anions_around": 4.444, "median_bond_angstrom": 1.788}, "Sc": {"anions_around": 5.964, "median_bond_angstrom": 2.124}}, "largest_force_left_ev_angstrom": 0.036, "structure_from_learned_potential": {"lattice_angstrom": [[11.089, 0.0, 0.0], [0.0, 11.089, 0.0], [0.0, 0.0, 11.089]], "sites_fractional": [["Al", 0.7032, 0.2577, 0.031], ["O", 0.2389, 0.8032, 0.0141], ["O", 0.4498, 0.9477, 0.0312], ["O", 0.571, 0.64, 0.3193], ["O", 0.289, 0.7945, 0.3006], ["O", 0.4893, 0.9317, 0.2879], ["Al", 0.2419, 0.1975, 0.1757], ["Al", 0.5417, 0.5573, 0.1718], ["O", 0.5549, 0.8412, 0.6971], ["Sc", 0.9793, 0.1647, 0.5932], ["O", 0.1265, 0.2874, 0.6078], ["O", 0.8422, 0.2981, 0.5813], ["Sc", 0.8583, 0.4977, 0.5966], ["Sc", 0.9933, 0.0018, 0.364], ["Sc", 0.9916, 0.2545, 0.0097], ["O", 0.6141, 0.0381, 0.5399], ["O", 0.3452, 0.1402, 0.6068], ["Sc", 0.4692, 0.761, 0.4076], ["O", 0.9136, 0.5747, 0.9463], ["O", 0.9405, 0.5075, 0.2016], ["Sc", 0.2932, 0.6907, 0.1538], ["Al", 0.4559, 0.3196, 0.9732], ["O", 0.6076, 0.1887, 0.3477], ["O", 0.3168, 0.4104, 0.6561], ["Al", 0.7662, 0.7214, 0.1569], ["Sc", 0.2298, 0.4255, 0.0573], ["O", 0.0173, 0.4948, 0.7019], ["O", 0.2231, 0.0437, 0.149], ["O", 0.9162, 0.1096, 0.7576], ["O", 0.5019, 0.4756, 0.0253], ["O", 0.4408, 0.3952, 0.4164], ["O", 0.5017, 0.5275, 0.7601], ["O", 0.4856, 0.6433, 0.546], ["O", 0.7847, 0.8936, 0.6913], ["Sc", 0.523, 0.1523, 0.6571], ["Sc", 0.6288, 0.5208, 0.8932], ["O", 0.649, 0.8161, 0.4588], ["O", 0.8958, 0.307, 0.866], ["O", 0.8087, 0.675, 0.306], ["Al", 0.3465, 0.5, 0.7843], ["Al", 0.3149, 0.4804, 0.3688], ["O", 0.6545, 0.9195, 0.9181], ["Sc", 0.7542, 0.2868, 0.7518], ["O", 0.7112, 0.6847, 0.861], ["O", 0.263, 0.6325, 0.7637], ["O", 0.5993, 0.3046, 0.6161], ["Sc", 0.5085, 0.4668, 0.5752], ["Al", 0.6063, 0.7965, 0.8394], ["O", 0.0398, 0.1856, 0.4023], ["O", 0.3546, 0.8385, 0.5366], ["Al", 0.5287, 0.8614, 0.1444], ["Sc", 0.4093, 0.733, 0.688], ["Sc", 0.2203, 0.2057, 0.4645], ["Sc", 0.2521, 0.2398, 0.7549], ["O", 0.4663, 0.7382, 0.881], ["Al", 0.7823, 0.4445, 0.2005], ["O", 0.738, 0.1039, 0.0088], ["O", 0.833, 0.3593, 0.3338], ["Sc", 0.9368, 0.8267, 0.6088], ["Sc", 0.1943, 0.7678, 0.4602], ["Al", 0.3667, 0.8498, 0.9317], ["O", 0.1135, 0.2929, 0.163], ["Sc", 0.6503, 0.013, 0.3596], ["O", 0.6885, 0.5008, 0.4965], ["O", 0.0208, 0.7823, 0.4149], ["O", 0.6572, 0.1192, 0.779], ["O", 0.0663, 0.4232, 0.9679], ["O", 0.194, 0.9986, 0.4366], ["O", 0.9375, 0.9948, 0.5312], ["O", 0.3174, 0.3956, 0.8981], ["O", 0.3118, 0.8862, 0.7841], ["O", 0.84, 0.6756, 0.5321], ["O", 0.6849, 0.8609, 0.1719], ["O", 0.3466, 0.2902, 0.1031], ["O", 0.7848, 0.4741, 0.7596], ["O", 0.328, 0.1739, 0.3114], ["Sc", 0.5552, 0.077, 0.9456], ["O", 0.9585, 0.7513, 0.7837], ["Sc", 0.3099, 0.9837, 0.2998], ["Sc", 0.7892, 0.0122, 0.8337], ["Sc", 0.8383, 0.9776, 0.1236], ["O", 0.0001, 0.9232, 0.1977], ["O", 0.8245, 0.3284, 0.0959], ["Sc", 0.0137, 0.3638, 0.3236], ["Sc", 0.1407, 0.7728, 0.8025], ["O", 0.1535, 0.5889, 0.1025], ["O", 0.5521, 0.2202, 0.0765], ["O", 0.6428, 0.3352, 0.902], ["O", 0.1278, 0.8227, 0.6287], ["O", 0.136, 0.0844, 0.6954], ["O", 0.865, 0.7881, 0.0445], ["O", 0.2479, 0.5948, 0.4616], ["O", 0.9684, 0.0679, 0.0054], ["Al", 0.0549, 0.0758, 0.8359], ["Al", 0.0093, 0.5398, 0.066], ["O", 0.8167, 0.0342, 0.2954], ["O", 0.6194, 0.4156, 0.2351], ["Sc", 0.4927, 0.2882, 0.2572], ["O", 0.4726, 0.7141, 0.1273], ["Al", 0.9434, 0.4562, 0.8388], ["O", 0.0868, 0.9273, 0.8783], ["Al", 0.6589, 0.8974, 0.5971], ["Al", 0.6948, 0.6554, 0.4282], ["Sc", 0.2557, 0.971, 0.6273], ["Al", 0.9366, 0.6513, 0.3972], ["O", 0.9962, 0.5117, 0.452], ["O", 0.4332, 0.1927, 0.8521], ["O", 0.7044, 0.5815, 0.1099], ["O", 0.1386, 0.1981, 0.898], ["Al", 0.8603, 0.7149, 0.9011], ["Sc", 0.1484, 0.4664, 0.576], ["O", 0.3555, 0.5219, 0.2193], ["Sc", 0.1056, 0.9398, 0.0587], ["Sc", 0.7046, 0.3176, 0.4452], ["O", 0.1932, 0.3778, 0.3929]]}, "structure_after_r2scan": {"lattice_angstrom": [[11.127, 0.088, -0.121], [0.088, 11.14, 0.011], [-0.121, 0.011, 10.972]], "sites_fractional": [["Al", 0.7037, 0.2561, 0.033], ["O", 0.2399, 0.8023, 0.0116], ["O", 0.4527, 0.9465, 0.0287], ["O", 0.571, 0.64, 0.3194], ["O", 0.2887, 0.7965, 0.3], ["O", 0.4895, 0.9306, 0.2882], ["Al", 0.2442, 0.1961, 0.1738], ["Al", 0.5418, 0.5562, 0.1734], ["O", 0.5528, 0.8441, 0.698], ["Sc", 0.9796, 0.1676, 0.5928], ["O", 0.1268, 0.2884, 0.6079], ["O", 0.8415, 0.2998, 0.5804], ["Sc", 0.8593, 0.495, 0.5956], ["Sc", 0.9931, 0.0063, 0.3631], ["Sc", 0.9922, 0.2542, 0.0135], ["O", 0.6086, 0.0359, 0.5372], ["O", 0.342, 0.1392, 0.6084], ["Sc", 0.4686, 0.7605, 0.4081], ["O", 0.911, 0.5735, 0.9449], ["O", 0.9408, 0.5049, 0.1997], ["Sc", 0.2921, 0.6896, 0.1544], ["Al", 0.455, 0.3199, 0.9734], ["O", 0.6079, 0.1895, 0.3466], ["O", 0.317, 0.4098, 0.6556], ["Al", 0.7657, 0.7189, 0.1536], ["Sc", 0.2291, 0.4254, 0.0586], ["O", 0.0176, 0.4923, 0.7039], ["O", 0.2255, 0.0434, 0.1483], ["O", 0.9128, 0.1125, 0.7557], ["O", 0.5027, 0.4731, 0.027], ["O", 0.4432, 0.396, 0.4173], ["O", 0.5012, 0.5245, 0.7627], ["O", 0.4838, 0.6442, 0.548], ["O", 0.7848, 0.895, 0.6881], ["Sc", 0.5224, 0.1546, 0.6513], ["Sc", 0.6312, 0.5202, 0.8975], ["O", 0.648, 0.8131, 0.46], ["O", 0.8973, 0.3066, 0.8676], ["O", 0.8081, 0.6716, 0.3045], ["Al", 0.347, 0.4996, 0.784], ["Al", 0.3142, 0.4796, 0.3707], ["O", 0.66, 0.9199, 0.9173], ["Sc", 0.7548, 0.2862, 0.751], ["O", 0.7112, 0.6837, 0.8578], ["O", 0.2649, 0.6335, 0.7624], ["O", 0.6014, 0.3045, 0.6131], ["Sc", 0.5124, 0.469, 0.5777], ["Al", 0.607, 0.7977, 0.8413], ["O", 0.038, 0.1879, 0.4013], ["O", 0.3525, 0.8395, 0.5355], ["Al", 0.5277, 0.8588, 0.1458], ["Sc", 0.4093, 0.7337, 0.6891], ["Sc", 0.2196, 0.2051, 0.4648], ["Sc", 0.252, 0.2385, 0.7577], ["O", 0.4699, 0.7381, 0.8821], ["Al", 0.7831, 0.4444, 0.2006], ["O", 0.7383, 0.1034, 0.0089], ["O", 0.8353, 0.3651, 0.3384], ["Sc", 0.9373, 0.8284, 0.6068], ["Sc", 0.1931, 0.7676, 0.4591], ["Al", 0.3682, 0.8473, 0.9331], ["O", 0.1167, 0.2931, 0.1649], ["Sc", 0.6493, 0.0143, 0.3574], ["O", 0.6872, 0.5038, 0.4981], ["O", 0.0184, 0.7815, 0.415], ["O", 0.6544, 0.1193, 0.7773], ["O", 0.0657, 0.4228, 0.9694], ["O", 0.1919, 0.0015, 0.4357], ["O", 0.9392, 0.9969, 0.5308], ["O", 0.3158, 0.3972, 0.8988], ["O", 0.3107, 0.8848, 0.785], ["O", 0.8413, 0.6742, 0.532], ["O", 0.6836, 0.8573, 0.1704], ["O", 0.3473, 0.289, 0.1037], ["O", 0.7852, 0.4726, 0.7586], ["O", 0.3293, 0.1736, 0.3132], ["Sc", 0.5571, 0.0767, 0.9445], ["O", 0.9602, 0.7513, 0.784], ["Sc", 0.311, 0.9842, 0.3028], ["Sc", 0.7897, 0.0122, 0.8305], ["Sc", 0.8378, 0.9739, 0.121], ["O", 0.0024, 0.9247, 0.1971], ["O", 0.8249, 0.3249, 0.1], ["Sc", 0.0149, 0.3655, 0.3239], ["Sc", 0.1419, 0.7737, 0.8041], ["O", 0.1518, 0.5901, 0.102], ["O", 0.5536, 0.2208, 0.0761], ["O", 0.6461, 0.3355, 0.9019], ["O", 0.1273, 0.8247, 0.6282], ["O", 0.1341, 0.0864, 0.6969], ["O", 0.8645, 0.7849, 0.0442], ["O", 0.247, 0.5952, 0.4606], ["O", 0.9689, 0.0688, 0.0037], ["Al", 0.0527, 0.0782, 0.8373], ["Al", 0.0088, 0.5405, 0.0658], ["O", 0.8151, 0.0321, 0.2921], ["O", 0.622, 0.4151, 0.2398], ["Sc", 0.4905, 0.2905, 0.2566], ["O", 0.4692, 0.7138, 0.1276], ["Al", 0.943, 0.4544, 0.8395], ["O", 0.0856, 0.929, 0.8759], ["Al", 0.6552, 0.8962, 0.5971], ["Al", 0.6966, 0.6555, 0.4277], ["Sc", 0.2528, 0.9713, 0.6283], ["Al", 0.9364, 0.6513, 0.3991], ["O", 0.9985, 0.5123, 0.4528], ["O", 0.4325, 0.1956, 0.852], ["O", 0.7024, 0.5794, 0.1076], ["O", 0.1392, 0.1973, 0.9014], ["Al", 0.8602, 0.7142, 0.8977], ["Sc", 0.149, 0.4663, 0.5777], ["O", 0.3549, 0.5197, 0.2194], ["Sc", 0.1067, 0.9408, 0.058], ["Sc", 0.7018, 0.3232, 0.4401], ["O", 0.1947, 0.3782, 0.395]]}, "run_times": ["r²SCAN and HSE06 on the channel's crystal in our DFT code (8 atoms): 8 s on 16 vCPUs (Intel Xeon).", "melt and quench of the insulator on the channel with PET-MAD, 10 runs (285 atoms): 1,227 to 1,672 s each on 16 vCPUs (AMD EPYC).", "r²SCAN relaxation of the stack in our DFT code, 10 runs (381 atoms): 193 to 464 s each on 16 vCPUs (AMD EPYC, Intel Xeon).", "melt, quench and vibrations of the glass with PET-MAD, on its energy's gradient, 6 runs (115 atoms): 2,485 to 3,586 s each on 4 vCPUs (AMD EPYC, Intel Xeon).", "r²SCAN relaxation of the glass in our DFT code, 6 runs (115 atoms): 96 to 172 s each on 16 vCPUs (AMD EPYC, Intel Xeon).", "levels of the glass in our DFT code, once with HSE06 and twice with dielectric-dependent PBE0, 6 runs (115 atoms): 283 to 730 s each on 16 vCPUs (AMD EPYC, Intel Xeon)."]}